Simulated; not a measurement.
{"formula": "K2HfF6", "space_group": "Fm-3m", "property": "elastic stiffness", "method": {"name": "r²SCAN, from the stresses under strains of about 1% with the atoms relaxed, at 0 K", "program": "dft", "known_error": "In our tests of r²SCAN on semiconductors and insulators without moments, the bulk modulus was typically 6% from the measured one (167 crystals), and the shear modulus 4%, mostly too high (57)."}, "notes": ["The constants are the independent ones, in Voigt's notation.", "The first three moduli are a polycrystal's, as Hill's means of Reuss's and Voigt's bounds, and they give the sound speeds and the Debye temperature. The hydrostatic bulk modulus is a single crystal's, in the limit of zero pressure. The minimum conductivity is Cahill's estimate of what vibrations alone would carry in the same solid fully disordered, at high temperature, and isn't the crystal's.", "An elastically stable crystal can still have unstable vibrations.", "The values leave out spin–orbit coupling.", "The remaining notes are on the crystal's structure and ground state.", "A real form can lie above another if it is made at high pressure or temperature. DFT can also misrank two forms, as r²SCAN puts rutile above anatase, and hcp Co above bcc.", "The gap of a halide in r²SCAN is typically 25 to 35% too narrow, by our tests."], "structure": {"cell": {"a": 8.506}, "sites": [["K", "8c", 0.25, 0.25, 0.25], ["Hf", "4a", 0, 0, 0], ["F", "24e", 0.2342, 0, 0]], "relaxed_in": "r²SCAN", "starting_structure": "a calculated one from the Materials Project"}, "values": {"bulk_modulus_GPa": 17.9, "shear_modulus_GPa": 6.5, "young_modulus_GPa": 17.4, "poisson_ratio": 0.34, "elastically_stable": true, "elastic_constants_GPa": {"C11": 27.5, "C12": 13.0, "C44": 6.1}, "density_g_per_cm3": 4.0, "hydrostatic_bulk_modulus_GPa": 17.9, "bulk_modulus_bounds_GPa": [17.9, 17.9], "shear_modulus_bounds_GPa": [6.5, 6.6], "universal_anisotropy_index": 0.07, "bulk_over_shear_modulus": 2.74, "young_moduli_along_x_y_z_GPa": [19.2, 19.2, 19.2], "linear_compressibilities_along_x_y_z_per_TPa": [18.7, 18.7, 18.7], "longitudinal_sound_speed_km_per_s": 2.58, "transverse_sound_speed_km_per_s": 1.28, "mean_sound_speed_km_per_s": 1.43, "debye_temperature_K": 166, "minimum_lattice_thermal_conductivity_W_per_m_K": 0.43}, "measured": ["Measured on K2HfF6 (C2/c): density 4.76 g/cm³."], "ground_state": {"method": "r²SCAN", "program": "dft", "energy_above_hull_meV_per_atom": 92, "magnetic_order": "none"}, "notes_on_the_results": {"notes": ["The remaining notes are on the crystal's structure and ground state.", "The crystal lies 92 meV per atom above another structure of this formula, one from the Materials Project in space group C2/c."]}, "run_times": {"this_property": ["r²SCAN relaxation in a fixed cell for the elastic constants, 3 runs (9 atoms, 5×5×5 k-mesh): from 7 s to 12 s (both of those: 3 steps) on 4 vCPUs (Intel Xeon), summing to 26 s."]}}